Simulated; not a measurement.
{"formula": "MgHgSe2", "space_group": "R3m", "property": "surface energy and band edges", "of": {"face": "(1 1 -2 0)", "termination": "MgHgSe2, with MgHgSe2 at 2.14 Å beneath it as cut"}, "method": {"name": "r²SCAN+rVV10 on a slab, with HSE06 for the band edges that are marked so", "program": "dft", "known_error": "In our tests on ten faces, ionisation energies were on average 0.4 eV off in HSE06 and 0.8 in r²SCAN, and up to 1.1 and 1.7 too low (MgO), and seven faces' affinities 0.3 and 0.4 eV off on average, and up to 0.9 and 1.2; the surface energy is untested."}, "notes": ["The cut breaks 3.9 Hg–Se (2.65 Å) and 3.9 Mg–Se (2.58 Å) bonds per nm², for the two new faces together.", "The slab is bare and stoichiometric. A learned potential (PET-OMat) chose its cut and starting positions, from which r²SCAN+rVV10 relaxed it, with its middle held. A reconstruction may have been missed.", "The values leave out spin–orbit coupling.", "The remaining notes are on the crystal's structure and ground state.", "Without spin–orbit coupling, a narrow gap in r²SCAN+rVV10 of a compound of Sb, Te, Hg or Tl can be too wide as well as too narrow."], "values": {"surface_energy_J_per_m2": 0.46, "ionisation_energy_eV": 5.72, "electron_affinity_eV": 5.09, "ionisation_energy_hse06_eV": 5.99, "electron_affinity_hse06_eV": 4.88, "gap_at_face_eV": 0.64, "tensile_surface_stress_averaged_over_directions_N_per_m": 0.3, "outer_atoms_move_out_from_slab_middle_A": {"Se": {"least": 0.05, "greatest": 0.34}, "Hg": -0.51, "Mg": -0.55}}, "structure": {"cell": {"a": 4.284, "c": 20.745}, "sites": [["Mg", "3a", 0, 0, 0], ["Hg", "3a", 0, 0, 0.4967], ["Se", "3a", 0, 0, 0.3684], ["Se", "3a", 0, 0, 0.876]], "relaxed_in": "r²SCAN+rVV10", "starting_structure": "a calculated one from the Alexandria database", "slab": {"atoms": 40, "thickness_A": 21.4, "surface_cell": {"a": 7.34, "b": 7.42, "gamma": 109.7}}}, "ground_state": {"method": "r²SCAN+rVV10", "program": "dft", "energy_above_hull_meV_per_atom": 36, "magnetic_order": "none"}, "run_times": {"this_property": ["The learned potential PET-OMat, first guess at the structure, which DFT may not use (4 atoms): 9 s on 4 vCPUs (AMD EPYC).", "The learned potential PET-OMat, screening and relaxations of candidate slabs, 3 runs (at most 128 atoms): from 29 s (1 face) to 3.5 min (12 faces) on 16 vCPUs (AMD EPYC), summing to 5.5 min.", "r²SCAN+rVV10 relaxation in a fixed cell, 8 runs (cell with vacuum): from 45 s (40 atoms, 9 k-points, 5 steps) to 2.5 min (56 atoms, 9 k-points, 8 steps) on 16 vCPUs (AMD EPYC), summing to 10 min.", "r²SCAN+rVV10 single point, 15 runs (cell with vacuum): from 18 s (28 atoms, 8 k-points) to 2.6 min (40 atoms, 21 k-points) on 16 vCPUs, summing to 15 min.", "r²SCAN+rVV10 single point, 3 runs: from 12 s (4 atoms, 256 k-points) to 44 s (8 atoms, 192 k-points) on 4 vCPUs (AMD EPYC), summing to 82 s.", "r²SCAN+rVV10 single point with band energies, 4 runs (cell with vacuum): from 88 s (40 atoms, 16 k-points, bands at 20 k-points) to 3.2 min (56 atoms, 16 k-points, bands at 20 k-points) on 16 vCPUs (AMD EPYC), summing to 8.3 min.", "r²SCAN+rVV10 single point with band energies (4 atoms, 196 k-points, bands at 1 k-point): 9 s on 4 vCPUs (AMD EPYC).", "HSE06 single point with band energies (4 atoms, 196 k-points, bands at 1 k-point): 22 s on 16 vCPUs (AMD EPYC).", "HSE06 single point, 4 runs (cell with vacuum): from 13 min (28 atoms, 9 k-points) to 44 min (40 atoms, 4 k-points) on 16 vCPUs (AMD EPYC), summing to 98 min.", "Together these used 37 vCPU-hours.", "These runs were for 4 cuts of its faces together."]}}